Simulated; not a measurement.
{"formula": "BaIrO3", "space_group": "Cmcm", "property": "altermagnetism and spin splitting", "method": {"name": "r²SCAN", "program": "dft", "known_error": "Its classing of a given order agreed with a second analysis for all 137 antiferromagnets in our tests, so it is as sure as the calculated order and structure."}, "notes": ["These values belong to the calculated collinear order, which may well not be the real one, and another order would have others.", "The values leave out spin–orbit coupling.", "The remaining notes are on the crystal's structure and ground state.", "Without a U, r²SCAN can turn an insulating oxide or halide with moments into a metal.", "r²SCAN can give a metal moments that are too large, or that the real one lacks, and can choose the wrong order."], "caution": "The crystal's structure or ground state is in some doubt; see the notes after the results.", "values": {"is_altermagnet": false, "largest_spin_moment_within_a_sphere_μB": 0.37, "best_other_order_less_best_altermagnet_meV_per_magnetic_atom": -14}, "structure": {"cell": {"a": 3.29, "b": 10.733, "c": 7.642}, "sites": [["Ba", "4c", 0, 0.2482, 0.25], ["Ir", "4a", 0, 0, 0], ["O", "4c", 0, 0.9455, 0.25], ["O", "8f", 0, 0.3879, 0.5402]], "relaxed_in": "r²SCAN", "starting_structure": "a calculated one from the Alexandria database"}, "ground_state": {"method": "r²SCAN", "program": "dft", "energy_above_hull_meV_per_atom": 76, "magnetic_order": "antiferromagnetic", "kind_of_order_is_decided_in_this_method": false}, "notes_on_the_results": {"notes": ["In the calculated order, spins are parallel out to 3.29 Å, and opposed in half of the Ir–Ir pairs at 3.82 Å and in half at 5.04 Å. The real crystal's pattern can be another.", "It isn't an altermagnet, since a translation takes one spin's atoms to the other's, which makes the two spins' bands the same at every k-point. Of the orders that were searched, the best altermagnet lies 14 meV per Ir higher. That compares the best order of each sort on the structure and k-points of the search's rougher runs, and so leaves out what each gains by relaxing.", "The remaining notes are on the crystal's structure and ground state.", "The crystal lies 76 meV per atom above another structure of this formula, one from our own calculations in space group Pnma.", "Another structure of this formula, a measured one (COD 4124001) in space group C2/m, lies 65 meV per atom below the crystal.", "The magnetic order is undecided, since the lowest states are too close to rank with confidence.", "The moments vanish in a run with spin–orbit coupling, so the magnetic order that is given may exist only without it."]}}